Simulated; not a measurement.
{"formula": "SrLaAlS4", "space_group": "P2_1/m", "property": "Seebeck coefficient against doping and temperature", "of": {"carriers": "holes"}, "method": {"name": "Boltzmann equation at a constant relaxation time, on r²SCAN's bands with spin–orbit coupling", "program": "The DFT code and BoltzTraP2 26.3.1", "known_error": "In our only tests with gaps over 1 eV in r²SCAN, on three oxides and TiCoSb, whose gaps reach 2.2 eV, it fell short of all 14 measured coefficients, typically by a third."}, "notes": ["BoltzTraP2 interpolated the bands from 417 k-points that symmetry leaves distinct, and misses further points near the edges by about 1 meV.", "Each mass is that of one parabolic band with as many holes and the same conductivity or Seebeck coefficient.", "While one sign of carrier conducts, the coefficient depends on how the relaxation time changes with energy, and not on its length. The second set of values has scattering in proportion to the density of states, which in doped crystals missed measurements by more, nearly always falling short, and sometimes had the wrong sign.", "The highest power factor is sought among the dopings of 10¹⁷ to 10²¹ per cm³ that give the coefficient the carriers' own sign, and leave the Fermi level within 0.5 eV of the gap.", "Doping only moves the Fermi level in the static crystal's bands, which is crude at 10²¹ per cm³. Phonon drag and polarons are left out, and whether the crystal can be so doped or so heated isn't calculated.", "The remaining notes are on the crystal's structure and ground state.", "The gap in r²SCAN is typically 20 to 30% too narrow, by our tests."], "caution": "Some of these results are doubtful; see the notes after them.", "structure": {"cell": {"a": 6.668, "b": 6.667, "c": 8.18, "beta": 107.58}, "sites": [["Sr", "2e", 0.2366, 0.25, 0.434], ["La", "2e", 0.2776, 0.25, 0.9466], ["Al", "2e", 0.7327, 0.25, 0.8066], ["S", "2e", 0.9214, 0.25, 0.0832], ["S", "2e", 0.9314, 0.25, 0.6327], ["S", "4f", 0.4969, 0.0035, 0.246]], "relaxed_in": "r²SCAN", "starting_structure": "a calculated one from the Alexandria database"}, "values": {"net_doping_per_cm3": [1e+18, 1e+19, 1e+20, 1e+21], "seebeck_coefficient_microvolt_per_K": {"300 K": [558, 361, 176, 33], "600 K": [636, 438, 242, 66], "900 K": [676, 478, 281, 97]}, "seebeck_coefficient_with_scattering_by_density_of_states_microvolt_per_K": {"300 K": [499, 304, 137, 23], "600 K": [600, 402, 212, 46], "900 K": [645, 446, 251, 65]}, "seebeck_coefficient_by_axis_microvolt_per_K": {"best conducting": {"300 K": [560, 363, 177, 34], "600 K": [637, 439, 244, 68], "900 K": [678, 480, 282, 98]}, "second": {"300 K": [559, 362, 178, 20], "600 K": [634, 436, 239, 49], "900 K": [669, 471, 273, 84]}, "third": {"300 K": [507, 310, 119, 12], "600 K": [577, 379, 184, 48], "900 K": [634, 437, 244, 129]}}, "conductivity_over_relaxation_time_1e18_per_ohm_m_s": {"300 K": [0.036, 0.35, 3.4, 27], "600 K": [0.032, 0.32, 3.1, 25], "900 K": [0.029, 0.29, 2.8, 23]}, "conductivity_over_relaxation_time_by_axis_1e18_per_ohm_m_s": {"best conducting": {"300 K": [0.094, 0.93, 9.0, 72], "600 K": [0.085, 0.84, 8.3, 69], "900 K": [0.077, 0.77, 7.6, 64]}, "second": {"300 K": [0.01, 0.1, 0.99, 7.7], "600 K": [0.0092, 0.092, 0.9, 6.8], "900 K": [0.0081, 0.081, 0.79, 6.1]}, "third": {"300 K": [0.0031, 0.03, 0.23, 0.65], "600 K": [0.0018, 0.017, 0.15, 0.63], "900 K": [0.0012, 0.012, 0.11, 0.67]}}, "fermi_level_below_the_valence_band_top_eV": {"300 K": [-0.1, -0.04, 0.03, 0.21], "600 K": [-0.26, -0.14, -0.01, 0.21], "900 K": [-0.44, -0.26, -0.07, 0.19]}, "conductivity_mass_in_electron_masses": {"300 K": [0.79, 0.79, 0.83, 1.1], "600 K": [0.89, 0.89, 0.91, 1.1], "900 K": [0.98, 0.98, 1.0, 1.2]}, "seebeck_mass_in_electron_masses": {"300 K": [1.7, 1.7, 1.7, 1.1], "600 K": [1.5, 1.5, 1.5, 1.1], "900 K": [1.4, 1.4, 1.4, 1.2]}, "highest_power_factor_over_relaxation_time_1e10_W_per_m_K2_s": {"300 K": 11, "600 K": 21, "900 K": 29}, "doping_at_that_power_factor_per_cm3": {"300 K": 1e+20, "600 K": 2e+20, "900 K": 4e+20}, "seebeck_coefficient_at_that_power_factor_microvolt_per_K": {"300 K": 153, "600 K": 170, "900 K": 175}, "gap_of_these_bands_eV": 2.16}, "ground_state": {"method": "r²SCAN", "program": "dft", "energy_above_hull_meV_per_atom": 28, "magnetic_order": "none"}, "notes_on_the_results": {"notes": ["The bands have a gap of 2.16 eV, against a gap of 2.16 eV without spin–orbit coupling. r²SCAN puts empty f bands too low and filled ones too high, so these results would be unreliable if the narrow f bands of La lay near a band edge, which this calculation doesn't tell.", "Within 0.3 eV of their top, the valence bands have maxima at Γ (one valley).", "The values without an axis are for grains of all orientations side by side. In so low a symmetry the axes are the conductivity's principal ones, which are found anew at each doping and temperature. It can conduct under 5% as well along the third as it does at best, so the coefficient there is of little use."]}, "run_times": {"this_property": ["r²SCAN+SOC single point with band energies, 3 runs (14 atoms, 24 k-points): from 13 s (bands at 39 k-points) to 62 s (bands at 258 k-points) on 16 vCPUs (AMD EPYC), summing to 2.1 min.", "BoltzTraP2, band interpolation and Boltzmann transport (14 atoms, 14 bands, 417 irreducible k-points): 5 s on 4 vCPUs (AMD EPYC).", "BoltzTraP2, band interpolation and search for valleys (14 atoms, 14 bands, 417 irreducible k-points): 3 s on 4 vCPUs (AMD EPYC).", "Together these used 34 vCPU-minutes."]}}